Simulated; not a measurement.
{"formula": "TlAlF4", "space_group": "C2/c", "property": "effective masses", "method": {"name": "r²SCAN without spin–orbit coupling or phonons, as the bare bands' conductivity masses, averaged over each edge's carriers at 300 K", "program": "The DFT code and BoltzTraP2 26.3.1"}, "notes": ["A carrier's mass is the harmonic mean over directions.", "The distance to the next band is the least at one k-point, among the states within 0.1 eV of the edge.", "Spin–orbit coupling on its heavy atoms can change the masses markedly.", "Coordinates of k are in the reciprocal axes of the conventional cell.", "The remaining notes are on the crystal's structure and ground state.", "Without spin–orbit coupling, the gap in r²SCAN of a halide of Tl or Pb is typically about 10% too narrow.", "With spin–orbit coupling a gap in r²SCAN is usually too narrow, so it needn't be nearer the real one than the gap without."], "caution": "Some of these results are doubtful; see the notes after them.", "structure": {"cell": {"a": 13.588, "b": 5.071, "c": 5.097, "beta": 111.46}, "sites": [["Tl", "4e", 0, 0.2383, 0.25], ["Al", "4c", 0.25, 0.25, 0], ["F", "8f", 0.1126, 0.3133, 0.8568], ["F", "8f", 0.2291, 0.0375, 0.2662]], "relaxed_in": "r²SCAN", "starting_structure": "a calculated one from the Materials Project"}, "values": {"electron_mass_mₑ": 0.85, "electron_masses_by_direction_mₑ": {"along b": 0.52, "along c": 0.69, "normal to the bc plane": 6.6}, "electron_density_of_states_mass_mₑ": 2.6, "effective_density_of_conduction_states_at_300_K_per_cm3": 1e+20, "conduction_bottom_at": "near k = (0.44, 0.52, −0.44)", "distance_to_the_next_conduction_band_eV": 0.0, "hole_mass_mₑ": 3.3, "hole_masses_by_direction_mₑ": {"along c": 1.9, "along b": 2.8, "normal to the bc plane": 46}, "hole_density_of_states_mass_mₑ": 10, "effective_density_of_valence_states_at_300_K_per_cm3": 8.2e+20, "valence_top_at": "near k = (0.26, 0.44, −0.37)", "distance_to_the_next_valence_band_eV": 0.0}, "ground_state": {"method": "r²SCAN", "program": "dft", "energy_above_hull_meV_per_atom": 0, "magnetic_order": "none"}, "notes_on_the_results": {"notes": ["HSE06 puts the valence top at zone-boundary point k = (1, 0, 0), so the holes' masses may differ from these."], "on_the_method": {"known_error": "We have no test on bands as narrow as its holes', whose masses depend strongly on the functional, and whose real carriers often hop as small polarons."}}, "run_times": {"this_property": ["r²SCAN single point with band energies, 2 runs (12 atoms, 60 k-points): 6 s (bands at 2 k-points) and 12 s (bands at 94 k-points) on 4 vCPUs (AMD EPYC).", "r²SCAN single point with band energies, 4 runs (12 atoms, 60 k-points): from 10 s (bands at 320 k-points) to 13 s (bands at 260 k-points) on 16 vCPUs (AMD EPYC), summing to 46 s.", "BoltzTraP2, band interpolation and Boltzmann transport (12 atoms, 4 bands, 584 irreducible k-points): 5 s on 4 vCPUs (Intel Xeon).", "Together these used 14 vCPU-minutes."]}}